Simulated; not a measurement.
{"formula": "Sr2Ga2Al3", "space_group": "C2/m", "property": "electric field gradients and quadrupole couplings", "method": {"name": "r²SCAN", "program": "dft", "known_error": "In our tests on 74 crystals, 83 quadrupole couplings of various elements lay typically 10% from the measured ones, and within 25% four times in five, though small ones can be far off."}, "notes": ["The gradients are for atoms at rest. Vzz is the tensor's principal value of largest size. A coupling is the size of eQVzz/h, for the isotope's tabulated quadrupole moment Q (Stone, IAEA, INDC(NDS)-0833, 2021). A site's number counts its element's sites in the structure's order."], "caution": "Some of these results are doubtful; see the notes after them.", "structure": {"cell": {"a": 12.134, "b": 4.231, "c": 7.048, "beta": 102.26}, "sites": [["Sr", "4i", 0.3297, 0, 0.2595], ["Ga", "4i", 0.3847, 0, 0.8034], ["Al", "2a", 0, 0, 0], ["Al", "4i", 0.0635, 0, 0.3751]], "relaxed_in": "r²SCAN", "starting_structure": "a calculated one from the Alexandria database"}, "values": {"sites": {"Sr": {"Vzz_1e21_V_per_m2": 1.02, "asymmetry": 0.9, "isotope": "87Sr", "quadrupole_coupling_size_MHz": 7.55, "highest_NQR_line_MHz": 1.17}, "Ga": {"Vzz_1e21_V_per_m2": 8.26, "asymmetry": 0.04, "isotope": "69Ga", "quadrupole_coupling_size_MHz": 34.1, "highest_NQR_line_MHz": 17.1}, "Al1": {"Vzz_1e21_V_per_m2": -2.61, "asymmetry": 0.8, "Vzz_axis": "towards a neighbouring Al", "isotope": "27Al", "quadrupole_coupling_size_MHz": 9.25, "highest_NQR_line_MHz": 2.53}, "Al2": {"Vzz_1e21_V_per_m2": -0.83, "asymmetry": 0.34, "Vzz_axis": "at 32° to its shortest bond (to Al)", "isotope": "27Al", "quadrupole_coupling_size_MHz": 2.93, "highest_NQR_line_MHz": 0.859}}}, "ground_state": {"method": "r²SCAN", "program": "dft", "energy_above_hull_meV_per_atom": 89, "magnetic_order": "none"}, "notes_on_the_results": {"notes": ["By Löwdin's projections, Al1's p orbital along the axis of Vzz holds 0.74 electrons, and the two across it 0.66 each on average; Al2's p orbital along the axis of Vzz holds 0.74 electrons, and the two across it 0.74 each on average. These counts move charge from anions to cations, so they compare only between sites with like neighbours, and to about 0.03 electron. In our tests an imbalance of under 0.2 electron followed the gradient poorly.", "At Sr and Ga, a coarser mesh of k-points may change the gradient by up to a quarter, or by 0.04 × 10²¹ V/m² where it is small.", "Where the asymmetry is near 1, Vzz's sign and axis say little."]}, "run_times": {"this_property": ["r²SCAN single point with electric field gradients, 2 runs (7 atoms): 11 s (1,215 k-points) and 20 s (2,400 k-points) on 16 vCPUs (AMD EPYC).", "r²SCAN single point (7 atoms, 560 k-points): 9 s on 16 vCPUs (AMD EPYC).", "Together these used 11 vCPU-minutes."]}}